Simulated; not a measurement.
{"formula": "SrZn4Si2", "space_group": "Cmmm", "property": "Bader charges", "method": {"name": "r²SCAN, with Bader's analysis of the density", "program": "our DFT code", "known_error": "In our tests on over 100 crystals, our DFT code's and VASP's mean charges of an element differed by 0.01 e in the median, and by about 0.3 e at most, in perchlorates, where our DFT code's match a calculation with all the electrons."}, "notes": ["Sites are numbered by element in the order of the structure's list, and are given only where an element's atoms differ by 0.05 e or more.", "A Bader charge is not an oxidation state: in a salt it's usually smaller, and in an alloy it also counts how the atoms share the space.", "Our own script averages the atoms' charges, and gives any maximum of the density on a bond between two like atoms of a non-metal or metalloid to those atoms.", "Electrons between the atoms, as in an electride, count as an atom's unless the density has a maximum there."], "values": {"mean_charges_e": {"Sr": 1.34, "Zn": 0.03, "Si": -0.73}, "charges_of_unlike_sites_e": {"Zn1": -0.02, "Zn2": 0.08}, "mean_basin_volumes_Å3": {"Sr": 17.8, "Zn": 15.7, "Si": 21.6}}, "structure": {"cell": {"a": 4.171, "b": 14.288, "c": 4.15}, "sites": [["Sr", "2a", 0, 0, 0], ["Zn", "4i", 0, 0.3089, 0], ["Zn", "4j", 0, 0.1837, 0.5], ["Si", "4j", 0, 0.412, 0.5]], "relaxed_in": "r²SCAN", "starting_structure": "a calculated one from the Alexandria database"}, "ground_state": {"method": "r²SCAN", "program": "our DFT code", "energy_above_hull_meV_per_atom": 90, "magnetic_order": "none"}, "run_times": {"this_property": ["Our DFT code, r²SCAN single point with Bader charges (7 atoms, 720 k-points): 25 s on 4 vCPUs (AMD EPYC)."]}}